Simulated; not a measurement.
{"formula": "Ca2ZnIn", "space_group": "Fm-3m", "property": "plasma frequency and Fermi velocity", "method": {"name": "r²SCAN", "program": "The DFT code and BoltzTraP2 26.3.1", "known_error": "In our tests on 28 metals, its plasma frequencies missed the measured ones by 13% in the median and were mostly too high, most of all in the magnets Fe and FeSn, at 1.7 and 2.6 times the measured."}, "notes": ["BoltzTraP2 interpolated the bands from 73 irreducible k-points. The sums over the Fermi surface are at 300 K, without spin–orbit coupling. The plasma frequency is Drude's, unscreened. All electrons are taken to have one mean free path λ, which isn't calculated. Correlations that make electrons heavier are left out."], "values": {"plasma_frequency_eV": 5.48, "rms_fermi_velocity_1e5_m_per_s": 8.22, "resistivity_times_mean_free_path_1e-16_ohm_m2": 14.3}, "structure": {"cell": {"a": 7.515}, "sites": [["Ca", "8c", 0.25, 0.25, 0.25], ["Zn", "4a", 0, 0, 0], ["In", "4b", 0.5, 0.5, 0.5]], "relaxed_in": "r²SCAN", "starting_structure": "a calculated one from the Alexandria database"}, "ground_state": {"method": "r²SCAN", "program": "dft", "energy_above_hull_meV_per_atom": 30, "magnetic_order": "none"}, "notes_on_the_results": {"notes": ["On their own k-mesh, these sums have 0.45 states per eV and atom at the Fermi level."]}, "run_times": {"this_property": ["r²SCAN single point with band energies, 3 runs (4 atoms, 432 k-points): from 7 s (bands at 35 k-points) to 16 s (bands at 320 k-points) on 4 vCPUs (AMD EPYC), summing to 32 s.", "BoltzTraP2, band interpolation and Boltzmann transport, 2 runs (4 atoms, 3 bands): 6 s (73 irreducible k-points) and 8 s (35 irreducible k-points) on 4 vCPUs (AMD EPYC).", "Together these used 3.1 vCPU-minutes."]}}